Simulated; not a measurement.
{"formula": "Li2In2Te3S", "space_group": "C2", "property": "spin–orbit splittings at the band edges", "method": {"name": "r²SCAN with spin–orbit coupling", "program": "dft", "known_error": "In our tests on 11 semiconductors with no atom heavier than tellurium, r²SCAN's split-off energies were typically 5% under the measured ones (in Carrier and Wei, arXiv:cond-mat/0403409), while its gaps are usually too narrow, and its spin splittings have had only one test against measurement (Sakano et al., arXiv:1205.3005)."}, "notes": ["The bands, and so the gap, were made self-consistent with spin–orbit coupling, with no atom moved.", "Coordinates of k are in the reciprocal axes of the conventional cell.", "The remaining notes are on the crystal's structure and ground state.", "The gap in r²SCAN+rVV10 is typically 20 to 30% too narrow, by our tests.", "With spin–orbit coupling a gap in r²SCAN+rVV10 is usually too narrow, so it needn't be nearer the real one than the gap without."], "caution": "Some of these results are doubtful; see the notes after them.", "structure": {"cell": {"a": 13.551, "b": 6.333, "c": 6.185, "beta": 116.08}, "sites": [["Li", "4c", 0.1083, 0, 0.8262], ["In", "4c", 0.1224, 0.4573, 0.3849], ["Te", "2a", 0, 0.7245, 0], ["Te", "4c", 0.2495, 0.7175, 0.7707], ["S", "2b", 0, 0.2335, 0.5]], "relaxed_in": "r²SCAN+rVV10", "starting_structure": "a calculated one from the Open Quantum Materials Database"}, "values": {"r²SCAN_gap_without_the_coupling_eV": 1.91, "r²SCAN_gap_with_the_coupling_eV": 1.77, "valence_top_at": "near k = (0.01, 0, 0.03)", "conduction_bottom_at": "near k = (0.04, 0, 0)", "valence_spin_splitting_meV": 10, "valence_spin_splitting_coefficient_α_eV_Å": 0.37, "conduction_spin_splitting_meV": 17, "conduction_spin_splitting_coefficient_α_eV_Å": 0.43}, "ground_state": {"method": "r²SCAN+rVV10", "program": "dft", "energy_above_hull_meV_per_atom": 12, "magnetic_order": "none"}, "notes_on_the_results": {"notes": ["Without the coupling, the valence edge at Γ has three levels within 367 meV. With it, the second pair of levels there lies 217 meV lower than the first, and the third 839 meV lower. The closest fit to one threefold level has a split-off energy of 685 meV. That doesn't count as a value, since levels so far apart may be unrelated, and fit by chance.", "Without the coupling, the conduction edge isn't a threefold level that lies clear of the other bands, so it gets no split-off energy.", "Spins at the valence edge: the band's two branches lie 10 meV apart. The edge lies 0.035 Å⁻¹ from Γ, where time reversal makes them meet, and 2.0 meV higher than the band there. Near Γ they part by 2αk, with a linear coefficient α of 0.37 eV Å roughly along [2 0 −3], 0.13 roughly along [1 0 3], and 0.09 at right angles to both. The edge's offset is partly in a direction with less splitting, and parts the levels only as 0.014 Å⁻¹ would at the largest α. The spins keep mostly to one axis, roughly along [1 0 3]. Their component along it makes up 91% of their squared length, with each direction of k weighted by its splitting squared. But the spin–orbit field that splits the branches keeps less to one axis than the spins do, since they follow it more fully along some axes than along others. The field's share, which is the largest α² over the sum of α² along α's three principal axes, is 85%, and counts as the overall share. Rashba's pattern makes up 64% of the spins' squared length, with the same weights.", "Spins at the conduction edge: the band's two branches lie 17 meV apart. The edge lies 0.021 Å⁻¹ from Γ, where time reversal makes them meet, and 2.0 meV lower than the band there. Near Γ they part by 2αk, with a linear coefficient α of 0.43 eV Å along [1 0 0], 0.26 roughly along [1 0 3], and 0.07 at right angles to both. The spins circle round the point at right angles to k, in Rashba's pattern. Their component along any one axis makes up at most 71% of their squared length, with each direction of k weighted by its splitting squared. Rashba's pattern makes up 92% of the spins' squared length, with the same weights."]}, "run_times": {"this_property": ["r²SCAN single point, 2 runs (8 atoms): 11 s (36 k-points) and 28 s (180 k-points) on 4 vCPUs (Intel Xeon).", "r²SCAN single point with band energies, 2 runs (8 atoms, 36 k-points): 14 s (bands at 5 k-points) and 33 s (bands at 93 k-points) on 4 vCPUs (Intel Xeon).", "r²SCAN+SOC single point with band energies (8 atoms, 36 k-points, with a search for the band edges over many further k-points): 50 s on 16 vCPUs (Intel Xeon).", "Together these used 19 vCPU-minutes."]}}